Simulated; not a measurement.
{"formula": "Li4P2S6", "space_group": "P-3m1", "property": "lattice thermal conductivity", "of": {"temperature_K": 300}, "method": {"name": "the phonons' Boltzmann equation with three-phonon, four-phonon and isotope scattering, and wave-like tunnelling between branches, on forces from r²SCAN", "program": "The DFT code, phono3py 4.13 and FourPhonon 1.3, with our own scripts for the force constants", "known_error": "In our test of r²SCAN near 300 K on 7 crystals with such strongly damped phonons, it was typically a factor of 1.4 from the measured value, and mostly too low."}, "notes": ["The crystal is taken as perfectly ordered, and any mixing of its elements on one kind of site, as in a solid solution, would usually lower the conductivity, and greatly if their masses differ widely.", "The conductivity is a mean over directions, for the perfect lattice as it is at 0 K, whether or not that survives to this temperature.", "The force constants were fitted to the forces in 40 randomly displaced supercells, with Born charges found by perturbation theory with r²SCAN.", "The strongest bonds set the cubic forces' share, which says little of a loosely held atom.", "The carriers' medians are weighted by the heat that each mode carries, and that of the free path needn't be the product of the other two. These medians follow whichever modes still carry the heat, so more scattering can raise them.", "Branches are counted from the lowest at each wavevector.", "The phonons' mesh has 175 wavevectors, and a listed mode's share of the heat is that of all its equivalent wavevectors together. The modes nearest Γ also stand for the longer waves that the mesh misses, so their shares, and those of the lowest frequencies, depend on the mesh.", "Tunnelling between branches is in the conductivity, and is left out of the shares of the heat and of the medians.", "An element's sites are numbered in the order in which the structure lists them.", "Wavevectors q are in the reciprocal axes of the conventional cell.", "The remaining notes are on the crystal's structure and ground state.", "The gap in r²SCAN is typically 20 to 30% too narrow, by our tests."], "caution": "Some of these results are doubtful; see the notes after them.", "values": {"conductivity_W_per_m_K": 1.6, "conductivity_by_axis_W_per_m_K": {"a": 1.7, "b": 1.7, "c": 1.4}, "isotopically_pure_conductivity_W_per_m_K": 1.6, "conductivity_in_100_nm_grains_W_per_m_K": 1.4, "conductivity_by_axis_within_one_100_nm_grain_W_per_m_K": {"a": 1.5, "b": 1.5, "c": 1.2}, "frequency_below_which_heat_is_carried_in_100_nm_grains_cm-1": {"50%": 68, "90%": 217}, "percent_of_heat_by_the_lowest_three_branches_in_100_nm_grains": 60, "lattice_thermal_diffusivity_mm2_per_s": 0.81, "isochoric_heat_capacity_MJ_per_m3_K": 2.0, "heat_carriers": {"median_free_path_nm": 11, "median_speed_km_per_s": 3.5, "median_lifetime_ps": 2.9, "percent_of_heat_capacity_that_carries_half_the_heat": 0.68}, "frequency_below_which_heat_is_carried_cm-1": {"50%": 56, "90%": 172}, "percent_of_heat_by_frequency_cm-1": {"0 to 50": 40, "50 to 100": 41, "100 to 150": 6, "150 to 200": 3, "200 to 250": 2, "250 to 300": 1, "300 to 350": 1, "350 to 400": 0, "400 to 450": 0, "450 to 500": 0, "over 500": 5}, "percent_of_heat_by_branch": {"1": 13, "2": 33, "3": 20, "4": 2, "5": 7, "6": 6, "7 to 108": 19}, "modes_that_carry_the_most_heat": [{"branch": 3, "at": "q = (1/5, 0, 0)", "equivalent_wavevectors": 6, "frequency_cm-1": 47, "speed_km_per_s": 6.2, "lifetime_ps": 6.9, "percent_of_heat": 9.1}, {"branch": 2, "at": "q = (1/5, 0, 0)", "equivalent_wavevectors": 6, "frequency_cm-1": 29, "speed_km_per_s": 3.9, "lifetime_ps": 12, "percent_of_heat": 6.5}, {"branch": 2, "at": "q = (0, 1/5, 1/7)", "equivalent_wavevectors": 6, "frequency_cm-1": 37, "speed_km_per_s": 3.5, "lifetime_ps": 16, "percent_of_heat": 6.0}, {"branch": 2, "at": "q = (1/5, 0, 1/7)", "equivalent_wavevectors": 6, "frequency_cm-1": 37, "speed_km_per_s": 3.5, "lifetime_ps": 12, "percent_of_heat": 4.7}, {"branch": 3, "at": "q = (0, 0, 1/7)", "equivalent_wavevectors": 2, "frequency_cm-1": 38, "speed_km_per_s": 5.0, "lifetime_ps": 11, "percent_of_heat": 3.6}, {"branch": 5, "at": "q = (1/5, 1/5, 1/7)", "equivalent_wavevectors": 12, "frequency_cm-1": 82, "speed_km_per_s": 4.7, "lifetime_ps": 2.1, "percent_of_heat": 2.3}, {"branch": 2, "at": "q = (1/5, 1/5, 2/7)", "equivalent_wavevectors": 12, "frequency_cm-1": 66, "speed_km_per_s": 3.0, "lifetime_ps": 5.4, "percent_of_heat": 2.1}, {"branch": 5, "at": "q = (1/5, 1/5, 0)", "equivalent_wavevectors": 6, "frequency_cm-1": 79, "speed_km_per_s": 5.1, "lifetime_ps": 3.1, "percent_of_heat": 2.1}], "heat_capacity_weighted_anharmonic_linewidth_percent_of_frequency": 5.2, "that_linewidth_without_four_phonon_scattering_percent": 3.3, "cubic_forces_at_classical_thermal_displacements_percent_of_harmonic": 18, "four_phonon_percent_of_heat_carrying_phonons_scattering": 11, "tunnelling_percent_of_conductivity": 29}, "structure": {"cell": {"a": 10.541, "c": 6.608}, "sites": [["Li", "6g", 0.3331, 0, 0], ["Li", "6h", 0.3335, 0, 0.5], ["P", "2c", 0, 0, 0.3302], ["P", "2d", "1/3", "2/3", 0.1654], ["P", "2d", "1/3", "2/3", 0.8239], ["S", "6i", 0.1082, 0.8918, 0.7412], ["S", "6i", 0.2253, 0.7747, 0.2392], ["S", "6i", 0.4416, 0.5584, 0.7534]], "relaxed_in": "r²SCAN", "starting_structure": "a calculated one from the Materials Cloud three-dimensional crystals database, as copied in the data set Massive Atomic Diversity"}, "ground_state": {"method": "r²SCAN", "program": "dft", "energy_above_hull_meV_per_atom": 0, "magnetic_order": "none"}, "notes_on_the_results": {"notes": ["The conductivity would be 10% higher without four-phonon scattering, and unchanged in the relaxation-time approximation.", "Our own correction for the longest sound waves, which phono3py's mesh samples poorly, gives 12% of the conductivity.", "The grains' walls are taken to scatter every phonon. The conductivity in grains includes 0.47 W/(m K) of tunnelling, which was calculated again with the walls' scattering added to the modes' widths. The values by axis within one grain include tunnelling.", "Tunnelling isn't calculated again for the mean values without four-phonon scattering and with one isotope of each element, but is held at 0.48 W/(m K).", "By the fitted force constants, the lowest optical mode at Γ is 81 cm⁻¹, moving the atoms mostly along c, with 70% of its kinetic energy on S (47% on S1 and 12% on S3) and 28% on P (19% on P1); and the lowest mode of the waves that double the cell, at M, is 53 cm⁻¹, moving the atoms mostly along c, with 69% of its kinetic energy on S (33% on S3 and 32% on S2) and 23% on P (11% on P2 and 11% on P3). A mode can be low because its atoms are heavy, so these shares needn't show which atom is held most loosely.", "At 300 K its phonons are strongly damped. Heat then also shifts their frequencies, which is left out, and can change the value by a third or more.", "A separate calculation of its harmonic spectrum, by frozen waves, found no imaginary mode at its own wavevectors.", "The remaining notes are on the crystal's structure and ground state.", "Learned potentials relaxed some other structures of this formula and put them higher, and DFT didn't calculate them, so one may still be lower."]}, "run_times": {"this_property": ["Drawing of randomly displaced supercells: 3 s on 4 vCPUs (AMD EPYC).", "r²SCAN single point, 44 runs: from 9 s (108 atoms, 4 k-points) to 44 s (180 atoms, 2×2×2 k-mesh) on 16 vCPUs (AMD EPYC), summing to 13 min.", "r²SCAN DFPT permittivity and Born charges with their ground state (36 atoms, 18 k-points, further k-points of its own for the field's response): 36 s on 16 vCPUs (AMD EPYC).", "phono3py and FourPhonon, phonon Boltzmann transport with three-phonon scattering and randomly sampled four-phonon processes, after a fit of force constants to given forces (36 atoms, 175 three-phonon q-points): 6.5 min on 16 vCPUs (AMD EPYC).", "Together these used 5.3 vCPU-hours."]}}